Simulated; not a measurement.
{"formula": "NaMgF3", "space_group": "Pnma", "property": "relaxed structure and ground state", "method": {"name": "r²SCAN", "program": "dft", "in_general": "The crystal is relaxed with density functional theory in a plane-wave PAW code, using r²SCAN, a meta-GGA functional, with spin. DFT starts from a learned potential's guess (PET-MAD or PET-OMat) where that lies near the starting structure, and from the starting structure too where the guess goes far. A few collinear magnetic orders are tried wherever a moment survives, and the relaxation keeps the starting symmetry unless such an order lowers it. All this is at 0 K, for perfectly ordered crystals, without zero-point energy, spin–orbit coupling, a Hubbard U or long-range dispersion forces."}, "values": {"volume_Å3_per_atom": 11.12, "density_g_per_cm3": 3.12, "formation_energy_eV_per_atom": -3.513, "cohesive_energy_eV_per_atom": 4.6, "band_gap_eV": 8.04, "least_direct_gap_eV": 8.04, "magnetic_order": "none"}, "structure": {"cell": {"a": 5.483, "b": 7.623, "c": 5.319}, "sites": [["Na", "4c", 0.0524, 0.25, 0.486], ["Mg", "4a", 0, 0, 0], ["F", "4c", 0.469, 0.25, 0.5951], ["F", "8d", 0.204, 0.5498, 0.7011]], "relaxed_in": "r²SCAN", "starting_structure": "a measured one from the Crystallography Open Database", "before_relaxation": {"space_group": "Pnma", "cell": {"a": 5.489, "b": 7.669, "c": 5.362}, "sites": [["Na", "4c", 0.044, 0.25, 0.4906], ["Mg", "4a", 0, 0, 0], ["F", "4c", 0.4727, 0.25, 0.5863], ["F", "8d", 0.2041, 0.547, 0.703]]}}, "measured": ["Measured at 300 K: a = 5.489 Å, b = 7.669 Å and c = 5.362 Å (Mitchell et al., Physics and Chemistry of Minerals, 2007; COD 9010943). The relaxed volume is 1.5% smaller. In the measured cell, the relaxed fractional coordinates put every atom within 0.06 Å of its measured place."], "notes_on_the_results": {"notes": ["Relaxed NaMgF₃: space group Pnma, 20 atoms in the primitive cell, 11.12 Å³ per atom, 3.12 g/cm³", "Neighbours: Na has 8 F at 2.27 to 2.69 Å [1 more F at 3.12 Å]. Mg has 6 F at 1.98 Å [MgF₆ octahedron]. F1 has 2 Mg at 1.98 Å (149° apart) and 2 Na at 2.27 and 2.36 Å. F2 has 2 Mg at 1.98 Å (149° apart) and 3 Na (1 at 2.30, 1 at 2.53 and 1 at 2.69 Å). The shortest Na–Mg distance is 3.11 Å, Na–Na 3.72 Å and Mg–Mg 3.81 Å.", "Formation energy: −3.513 eV per atom, from bcc Na (space group Im-3m), hcp Mg (space group P6_3/mmc) and F₂ molecules.", "Magnetism: no moments survive from a start with parallel spins.", "Band gap (r²SCAN): 8.04 eV, direct, at Γ. The valence bands are as high at a point near k = (0.03, 0.29, 0.03), to within 0.01 eV. Here k is in the reciprocal axes of the conventional cell."]}, "run_times": {"this_calculation": ["The learned potential PET-MAD, first guess at the structure, which DFT may not use (20 atoms): 10 s on 4 vCPUs (AMD EPYC).", "r²SCAN single point, 2 runs (20 atoms): 9 s (200 k-points) and 44 s (36 k-points, spin-polarised) on 4 vCPUs.", "r²SCAN relaxation (20 atoms, 36 k-points, 4 steps): 21 s on 4 vCPUs (AMD EPYC).", "r²SCAN single point with band energies, 2 runs (20 atoms, 36 k-points): 5 s (bands at 11 k-points) and 15 s (bands at 72 k-points) on 4 vCPUs.", "Together these used 6.9 vCPU-minutes."]}}